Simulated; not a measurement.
{"formula": "NaClO4", "space_group": "Pnma", "property": "Bader charges", "method": {"name": "r²SCAN, with Bader's analysis of the density", "program": "our DFT code", "known_error": "In our tests on over 100 crystals, our DFT code's and VASP's mean charges of an element differed by 0.01 e in the median, and by about 0.3 e at most, in perchlorates, where our DFT code's match a calculation with all the electrons."}, "notes": ["A Bader charge is not an oxidation state: in a salt it's usually smaller, and in an alloy it also counts how the atoms share the space.", "Our own script averages the atoms' charges, and gives any maximum of the density on a bond between two like atoms of a non-metal or metalloid to those atoms.", "The remaining notes are on the crystal's structure and ground state.", "A real form can lie above another if it is made at high pressure or temperature. DFT can also misrank two forms, as r²SCAN puts rutile above anatase, and hcp Co above bcc.", "The gap in r²SCAN is typically 20 to 30% too narrow, by our tests."], "caution": "The crystal's structure or ground state is in some doubt; see the notes after the results.", "structure": {"cell": {"a": 7.759, "b": 5.467, "c": 7.193}, "sites": [["Na", "4c", 0.2064, 0.25, 0.2074], ["Cl", "4c", 0.0448, 0.25, 0.6765], ["O", "4c", 0.1945, 0.25, 0.5567], ["O", "4c", 0.3888, 0.25, 0.9319], ["O", "8d", 0.0486, 0.0329, 0.7931]], "relaxed_in": "r²SCAN", "starting_structure": "a calculated one from the Materials Project"}, "values": {"mean_charges_e": {"Na": 0.93, "Cl": 3.36, "O": -1.07}, "mean_basin_volumes_Å3": {"Na": 9.3, "Cl": 5.0, "O": 15.5}}, "ground_state": {"method": "r²SCAN", "program": "our DFT code", "energy_above_hull_meV_per_atom": 83, "magnetic_order": "none"}, "notes_on_the_results": {"notes": ["The remaining notes are on the crystal's structure and ground state.", "Another structure of this formula, a measured one (COD 8103733) in space group Cmcm, lies 17 meV per atom below the crystal."]}, "run_times": {"this_property": ["Our DFT code, r²SCAN single point with Bader charges (24 atoms, 128 k-points): 33 s on 4 vCPUs (AMD EPYC)."]}}